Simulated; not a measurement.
{"formula": "Pb(XeF2)3(AsF6)2", "space_group": "C2/m", "property": "Bader charges", "method": {"name": "r²SCAN+rVV10, with Bader's analysis of the density", "program": "our DFT code", "known_error": "In our tests on over 100 crystals, our DFT code's and VASP's mean charges of an element differed by 0.01 e in the median, and by about 0.3 e at most, in perchlorates, where our DFT code's match a calculation with all the electrons."}, "notes": ["Sites are numbered by element in the order of the structure's list, and are given only where an element's atoms differ by 0.05 e or more.", "A Bader charge is not an oxidation state: in a salt it's usually smaller, and in an alloy it also counts how the atoms share the space.", "Our own script averages the atoms' charges, and gives any maximum of the density on a bond between two like atoms of a non-metal or metalloid to those atoms.", "The values leave out spin–orbit coupling.", "The remaining notes are on the crystal's structure and ground state.", "Without spin–orbit coupling, the gap in r²SCAN+rVV10 of a halide of Tl or Pb is typically about 10% too narrow.", "With spin–orbit coupling a gap in r²SCAN+rVV10 is usually too narrow, so it needn't be nearer the real one than the gap without."], "caution": "The crystal's structure or ground state is in some doubt; see the notes after the results.", "structure": {"cell": {"a": 12.213, "b": 12.174, "c": 10.644, "beta": 99.15}, "sites": [["Pb", "4i", 0.213, 0, 0.7176], ["As", "4e", 0.25, 0.25, 0], ["As", "4i", 0.2977, 0, 0.3944], ["Xe", "2a", 0, 0, 0], ["Xe", "2b", 0, 0.5, 0], ["Xe", "8j", 0.0562, 0.2398, 0.3353], ["F", "4i", 0.033, 0, 0.8196], ["F", "4i", 0.1787, 0, 0.4749], ["F", "4i", 0.2067, 0, 0.2527], ["F", "4i", 0.3781, 0, 0.5465], ["F", "4i", 0.4118, 0, 0.3192], ["F", "4i", 0.4145, 0, 0.8221], ["F", "8j", 0.0767, 0.1503, 0.6319], ["F", "8j", 0.1266, 0.2373, 0.0601], ["F", "8j", 0.1775, 0.3061, 0.8629], ["F", "8j", 0.1914, 0.325, 0.309], ["F", "8j", 0.2025, 0.3579, 0.5995], ["F", "8j", 0.2306, 0.1172, 0.9326]], "relaxed_in": "r²SCAN+rVV10", "starting_structure": "a measured one from the Crystallography Open Database"}, "values": {"mean_charges_e": {"Pb": 1.74, "As": 3.26, "Xe": 1.28, "F": -0.67}, "charges_of_unlike_sites_e": {"F1": -0.62, "F2": -0.72, "F3": -0.69, "F4": -0.7, "F5": -0.69, "F6": -0.62, "F7": -0.63, "F8": -0.7, "F9": -0.68, "F10": -0.61, "F11": -0.69, "F12": -0.72}, "mean_basin_volumes_Å3": {"Pb": 18.7, "As": 5.0, "Xe": 32.0, "F": 14.6}}, "ground_state": {"method": "r²SCAN+rVV10", "program": "our DFT code", "energy_above_hull_meV_per_atom": 0, "magnetic_order": "none"}, "notes_on_the_results": {"notes": ["The remaining notes are on the crystal's structure and ground state.", "The ground state's band edges weren't searched for again with spin–orbit coupling, so its gap with that may be too wide."]}, "run_times": {"this_property": ["Our DFT code, r²SCAN+rVV10 single point with Bader charges (48 atoms, 54 k-points): 47 s on 16 vCPUs (AMD EPYC)."]}}